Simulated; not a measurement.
{"formula": "MgAg6Zn", "space_group": "P-6m2", "property": "plasma frequency and Fermi velocity", "method": {"name": "r²SCAN", "program": "The DFT code and BoltzTraP2 26.3.1", "known_error": "In our tests on 28 metals, its plasma frequencies missed the measured ones by 13% in the median and were mostly too high, most of all in the magnets Fe and FeSn, at 1.7 and 2.6 times the measured."}, "notes": ["BoltzTraP2 interpolated the bands from 2000 irreducible k-points. The sums over the Fermi surface are at 300 K, without spin–orbit coupling. The plasma frequency is Drude's, unscreened. All electrons are taken to have one mean free path λ, which isn't calculated. Correlations that make electrons heavier are left out."], "values": {"plasma_frequency_eV": 7.42, "rms_fermi_velocity_1e5_m_per_s": 12.2, "resistivity_times_mean_free_path_1e-16_ohm_m2": 11.7, "lowest_plasma_frequency_eV": 6.91, "highest_plasma_frequency_eV": 8.36, "resistivity_times_mean_free_path_along_best_axis_1e-16_ohm_m2": 9.61, "resistivity_times_mean_free_path_along_worst_axis_1e-16_ohm_m2": 13.1}, "structure": {"cell": {"a": 5.776, "c": 4.689}, "sites": [["Mg", "1a", 0, 0, 0], ["Ag", "3j", 0.4978, 0.5022, 0], ["Ag", "3k", 0.8334, 0.1666, 0.5], ["Zn", "1d", "1/3", "2/3", 0.5]], "relaxed_in": "r²SCAN", "starting_structure": "a calculated one from the Open Quantum Materials Database"}, "ground_state": {"method": "r²SCAN", "program": "dft", "energy_above_hull_meV_per_atom": 17, "magnetic_order": "none"}, "notes_on_the_results": {"notes": ["The plasma frequency is 6.91 eV in the ab plane and 8.36 along c, with a root mean square of 7.42. On their own k-mesh, these sums have 0.24 states per eV and atom at the Fermi level.", "The resistivity times λ is 13.1 × 10⁻¹⁶ Ω m² in the ab plane and 9.61 along c, with a harmonic mean of 11.7."]}, "run_times": {"this_property": ["r²SCAN single point with band energies, 2 runs (8 atoms, 441 k-points): 23 s (bands at 60 k-points) and 57 s (bands at 152 k-points) on 4 vCPUs (Intel Xeon).", "r²SCAN single point with band energies, 9 runs (8 atoms, 441 k-points): from 12 s (bands at 667 k-points) to 49 s (bands at 320 k-points) on 16 vCPUs, summing to 3.8 min.", "BoltzTraP2, band interpolation and Boltzmann transport, 5 runs (8 atoms, 6 bands): from 11 s (60 irreducible k-points) to 43 s (2,000 irreducible k-points) on 4 vCPUs (AMD EPYC), summing to 1.7 min.", "Together these used 73 vCPU-minutes."]}}